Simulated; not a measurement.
{"formula": "Sr3BiN", "space_group": "Pm-3m", "property": "point defect", "of": {"defect": "interstitial N"}, "method": {"name": "r²SCAN+rVV10 supercell at one k-point, searched from several starting structures in PBEsol, corrected for its size, and set against HSE06's band edges", "program": "VASP 6.6.1, with our DFT code for the band edges and the permittivity, and pydefect 0.10.1 for the correction", "known_error": "This sort of defect wasn't checked systematically, but donors' levels deeper than 0.1 eV were 0.4 eV from measured ones on average, and anion vacancies' 0.6 eV; formation energies were 0.5 eV off for Schottky and Frenkel pairs, nearly all in halides, and a like calculation of neutral oxygen vacancies was 0.8 eV off."}, "notes": ["Charges from +1 to −3 were calculated, in a supercell of 50 atoms whose images lie 11.6 Å apart. There, at one mean-value k-point, away from Γ, VASP relaxed 19 defect structures with PBEsol, and then, with r²SCAN+rVV10, the best at each charge that the defect held. A relaxation stops, often at its first step in the second functional, once it is predicted to gain under 4 meV more in the first or 8 meV in the second, and that gain is counted. One that runs out of steps may have up to 50 meV left. The size correction (after Kumagai and Oba) uses a static permittivity of 28.", "N₂ is taken as no richer than at 1000 K and 1 bar, and all else is at 0 K.", "The remaining notes are on the crystal's structure and ground state.", "The ground state's two gaps alone don't show whether spin–orbit coupling has inverted the bands.", "Without spin–orbit coupling, the gap in r²SCAN+rVV10 of a compound of Pb, Bi or Po can be far wider than the real one, as it is in PbTe and Bi₂Te₃.", "With spin–orbit coupling a gap in r²SCAN+rVV10 is usually too narrow, unless the bands are inverted, so it needn't be nearer the real one than the gap without."], "caution": "Some of these results are doubtful; see the notes after them.", "structure": {"cell": {"a": 5.199}, "sites": [["Sr", "3c", 0, 0.5, 0.5], ["Bi", "1a", 0, 0, 0], ["N", "1b", 0.5, 0.5, 0.5]], "relaxed_in": "r²SCAN+rVV10", "starting_structure": "a calculated one from the Materials Project"}, "values": {"host_band_gap_eV": 0.92, "stable_charges": [1, 0, -1], "transition_levels": [{"charges": "+1/0", "above_valence_band_eV": 0.51, "below_conduction_band_eV": 0.41}, {"charges": "0/-1", "above_valence_band_eV": 0.7, "below_conduction_band_eV": 0.23}], "formation_energy_with_fermi_level_at_valence_band_top_eV": {"+1": 1.08, "0": 1.59, "-1": 2.29, "-2": 4.17}, "formation_energy_with_fermi_level_in_mid_gap_eV": 1.55, "growth_for_these_energies": {"favours_the_defect": "most", "chemical_potentials_from_elements_at_0_K_eV": {"N": -1.03}, "in_equilibrium_with": ["N₂ gas at 1000 K and 1 bar"]}, "opposite_growth": {"chemical_potentials_from_elements_at_0_K_eV": {"N": -2.63}, "in_equilibrium_with": ["elemental Sr", "solid Sr₅Bi₃ from the Materials Project"], "adds_to_formation_energy_eV": 1.6}, "unpaired_electrons": {"+1": 2, "0": 1, "-1": 0}, "capture_of_a_carrier": {"charge_before": 0, "captures": "hole", "zero_phonon_line_eV": 0.51, "relaxation_energy_eV": 0.44, "mean_phonon_energy_meV": 99, "huang_rhys_factor": null, "classical_barrier_to_nonradiative_capture_eV": 0.0, "emission_peak_if_radiative_eV": null, "emission_width_at_300_K_eV": null}}, "ground_state": {"method": "r²SCAN+rVV10", "program": "our DFT code", "energy_above_hull_meV_per_atom": 0, "magnetic_order": "none"}, "notes_on_the_results": {"notes": ["Aligned by the mean electrostatic potential, HSE06's valence-band top lies 0.35 eV below r²SCAN+rVV10's, and its conduction-band bottom 0.08 eV above r²SCAN+rVV10's, whose gap is 0.49 eV with the supercell's settings. These values leave out spin–orbit coupling, which narrows the ground state's gap by 0.21 eV. Unless it is said below, a deep level stays put while those edges move, so its depth changes by that edge's shift.", "At a charge of −1, it has 1 N at 1.39 Å. At a charge of 0, with one unpaired electron and 74% of the atoms' spin on two N, it has 1 N at 1.33 Å. At a charge of +1, with two unpaired electrons and 76% of the atoms' spin on two N, it has 1 N at 1.28 Å.", "From its element at 0 K, whatever else that would form, it costs 1.03 eV less.", "At a charge of 0 the defect can capture a hole from the valence-band top, which frees 0.51 eV. The atoms then move, by 9.9 amu^½ Å in mass-weighted distance, and give 0.44 eV to phonons, so the emission peaks at 0.07 eV. Of that relaxation, 0.09 eV is the correction for the cell's size, mostly for the ions' polarisation beyond it. The motion and its forces are only those within the cell. By the forces that set off that motion, the phonons' mean energy is 99 meV, and so the Huang–Rhys factor is 4.5. That makes the band 0.49 eV wide at half its height in the cold, and 0.50 eV at 300 K. The two states' parabolas cross 0.00 eV up, which is the classical barrier to capture without light. Any error in HSE06's gap passes into these energies. Stiff modes rule the phonons' mean energy, and far softer ones the atoms' motion, so that Huang–Rhys factor can't be trusted. By these energies so much of what the capture frees goes to phonons that it would hardly give light, so its peak and width are only for information. In our tests in GaN, this method's emission peaks were 0.15 to 0.9 eV too low.", "With the Fermi level at the valence-band top, the formation energy is 6.24 eV at a charge of −3. By these runs that charge is never stable, and in a larger cell the defect may not keep it.", "The charge 0 is stable by only 0.09 eV, which is within this method's error, so it may not be stable at all. Each charge's spin was chosen at a k-point that splits degenerate levels, and in PBEsol unless another came close there, so a higher one may be the true one. Only its likeliest places were calculated, so a lower one may have been missed. Only the nearest neighbours are listed, so longer bonds may be left out.", "The remaining notes are on the crystal's structure and ground state.", "Learned potentials relaxed some other structures of this formula and put them higher, and DFT didn't calculate them, so one may still be lower."]}, "run_times": {"this_property": ["Our DFT code, r²SCAN single point, 2 runs (5 atoms): 5 s (54 k-points) and 6 s (256 k-points) on 4 vCPUs (AMD EPYC).", "Our DFT code, r²SCAN single point with band energies, 3 runs (5 atoms): from 5 s (256 k-points, bands at 2 k-points) to 10 s (256 k-points, bands at 44 k-points) on 4 vCPUs (AMD EPYC), summing to 21 s.", "Our DFT code, HSE06 single point (5 atoms, 108 k-points): 14 s on 16 vCPUs (AMD EPYC).", "Our DFT code, r²SCAN DFPT Γ-point phonons, permittivity and Born charges with their ground state (5 atoms, 256 k-points, 2,048-point k-mesh for the density and further k-points of its own for the field's response): 26 s on 16 vCPUs (AMD EPYC).", "pydefect, finite-size charge corrections, 23 runs: 2 to 3 s each on 4 vCPUs (AMD EPYC), summing to 63 s.", "Its runs, timed or not, include those on the perfect crystal, and any on an element, but not those behind its hull of competing phases."]}}